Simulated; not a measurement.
{"formula": "Mg2Ge", "space_group": "Fm-3m", "property": "the electronic permittivity and Born charges in a chosen functional, on the same structure", "method": {"name": "the electrons' response, starting from the crystal as relaxed in r²SCAN", "program": "our DFT code", "settings": {"functional": "hse06"}, "run_in": "HSE06", "as_run": ["Our DFT code calculated the response to a field by perturbation theory in HSE06, on the structure from r²SCAN."], "by_quantity": ["birefringence: HSE06, on the structure from r²SCAN, of the electrons alone, at long wavelengths; in size", "electronic permittivity: HSE06, on the structure from r²SCAN", "refractive index: HSE06, on the structure from r²SCAN, of the electrons alone, at long wavelengths"], "in_general": "Perturbation theory in the chosen functional, with no U, gives the electrons' response to a uniform field, with local fields and exchange and correlation. The structure and magnetic order stay the ground state's, so a difference between functionals is the electrons' alone. Against about 20 crystals' measurements, the mean permittivity in PBEsol was typically 10% high, in r²SCAN 4% high and in HSE06 2% off, more at narrow gaps. Our DFT code, or in a repeat VASP, gives the permittivity and the Born charges, and our own scripts impose the crystal's symmetry and the charges' sum rule, and take square roots for the indices."}, "notes": ["Our DFT code calculated the response to a field by perturbation theory in HSE06, on the structure from r²SCAN."], "values": {"electronic_permittivity_in_HSE06": 13.43, "refractive_index_in_HSE06": 3.664, "birefringence_in_HSE06": 0}, "structure": {"cell": {"a": 6.367}, "sites": [["Mg", "8c", 0.25, 0.25, 0.25], ["Ge", "4a", 0, 0, 0]], "relaxed_in": "r²SCAN", "starting_structure": "a measured one from the Crystallography Open Database"}, "notes_on_the_results": {"notes": ["Electronic permittivity ε∞, with the ions held: 13.43. Well below the gap and above the vibrations, the mean gives a refractive index of 3.664.", "Born charges in e, as means over directions: Mg +1.81, Ge −3.62."]}, "run_times": {"this_calculation": ["Our DFT code, HSE06 single point (3 atoms, 4×4×4 k-mesh): 4 s on 16 vCPUs (Intel Xeon).", "Our DFT code, HSE06 DFPT permittivity and Born charges with their ground state (3 atoms, 4×4×4 k-mesh, 6×6×6 non-uniform k-mesh for the field's response in a reduced basis, 3×3×3 k-mesh for the exact exchange in that response): 94 s on 16 vCPUs (Intel Xeon).", "Together these used 26 vCPU-minutes."]}}